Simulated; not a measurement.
{"material": "amorphous Si₀.₇Mg₀.₃O₁.₇ on 4H-SiC", "family": "amorphous insulators on GaN and silicon carbide", "design": {"channel": "4H-SiC", "host": "Si", "guest": "Mg", "share": 0.3, "nitrogen": 0}, "what": "one periodic stack of amorphous Si₀.₇Mg₀.₃O₁.₇ and 4H-SiC(0001), with two interfaces", "formula": "Mg12C120H24O80Si148", "method": "Quenched from the melt with the learned potential PET-MAD, and partly relaxed in r²SCAN with the channel's inner planes held. The barriers use this stack's line-up, HSE06 edges for the channel, and dielectric-dependent PBE0 edges for the vibrating glass. The channel is two mirrored halves, whose backs are capped with hydrogen and face each other across a gap.", "check_against_measurements": {"summary": "Barriers for holes were compared with 18 photoemission values from three groups, mostly of simple oxides on GaN. A change of insulator within one group's values was 0.63 eV off, against 1.03 eV for predicting no change, but among the metal oxides alone it was hardly better than predicting no change. Barriers for electrons failed the same check (1.6 eV off, no better than no change), and oxynitrides, the interface's own dipole and the other properties are unchecked.", "properties": {"barrier for holes": {"bar": "missed, with an error in a change of 0.63 eV, where 0.5 was allowed and predicting no change gives 1.03", "least_change_taken_as_resolved": "0.65 eV"}}, "failed": {"barrier for electrons": "an error in a change of 1.63 eV, against a bar of 0.50 and 1.60 for predicting no change"}}, "known_limit": "Against 12 measured cases on GaN and SiC, ten of this method's conduction edges were within about 0.8 eV, as often high as low. MgO's was about 3 eV too low, and that of an oxide of Al and Ti 1.5 eV too high. So a change in the barrier for electrons between insulators was no better than predicting none.", "caveats": ["By our own rule, a cell is partly crystallised if its cations' strongest Bragg peak is over half a perfect crystal's. Glassy ones have 0.15 to 0.4 of it, and some lie between.", "The hybrid's gaps of these glasses can miss those of real films by about 2 eV either way. Silica's is 9.9 eV against a measured 8.9 (Afanas'ev and Stesmans, 2000), and MgO's barriers on GaN are 2.3 eV for holes and 0.1 for electrons, against a measured 1.2 and 2.8 (Supardan and colleagues, 2019)."], "against_photoemission": "This very pair wasn't compared. In the check's SiO₂ on 4H-SiC, the insulator's conduction edge over the channel's valence edge is 0.13 eV above one group's measured value, and the barrier for holes is 0.88 eV above one group's measured value. This design may miss by another amount.", "quench_ps": 13.8, "partly_crystallised": false, "strongest_bragg_peak_of_the_cations": 0.214, "barriers_ev": {"electrons": 2.558, "holes": 2.748}, "r2scan_gap_at_one_k_point_ev": 2.479, "largest_force_left_ev_angstrom": 0.065, "structure_from_learned_potential": {"lattice_angstrom": [[9.228, 5.328, 0.0], [-9.228, 5.328, 0.0], [0.0, 0.0, 45.527]], "sites_fractional": [["Si", 0.9937, 0.5091, 0.6025], ["Si", 0.1693, 0.8403, 0.6026], ["Si", 0.003, 0.0021, 0.601], ["Si", 0.1592, 0.338, 0.6017], ["Si", 0.3314, 0.6702, 0.6038], ["Si", 0.3358, 0.1719, 0.5998], ["Si", 0.5005, 0.5049, 0.6009], ["Si", 0.6671, 0.8328, 0.6009], ["Si", 0.5088, 0.0053, 0.605], ["Si", 0.6726, 0.3352, 0.6011], ["Si", 0.8265, 0.6677, 0.6015], ["Si", 0.8354, 0.1643, 0.6003], ["C", 0.1655, 0.6714, 0.5896], ["C", 0.338, 0.0029, 0.5889], ["C", 0.1663, 0.1729, 0.5877], ["C", 0.3299, 0.5018, 0.5892], ["C", 0.4995, 0.8355, 0.5895], ["C", 0.5038, 0.3372, 0.5887], ["C", 0.6647, 0.6681, 0.586], ["C", 0.835, 0.9984, 0.5873], ["C", 0.6688, 0.1667, 0.588], ["C", 0.8311, 0.5047, 0.5871], ["C", 0.0001, 0.8335, 0.5887], ["C", 0.9958, 0.3397, 0.5881], ["Si", 0.1664, 0.6677, 0.5472], ["Si", 0.3346, 0.9998, 0.547], ["Si", 0.1663, 0.168, 0.5463], ["Si", 0.3326, 0.5005, 0.547], ["Si", 0.4995, 0.8339, 0.5474], ["Si", 0.501, 0.3343, 0.5466], ["Si", 0.6664, 0.6669, 0.5457], ["Si", 0.8335, 0.9992, 0.5461], ["Si", 0.6665, 0.166, 0.5466], ["Si", 0.833, 0.5008, 0.5462], ["Si", 0.9999, 0.8329, 0.5467], ["Si", 0.9991, 0.3349, 0.5465], ["C", 0.1667, 0.5, 0.5329], ["C", 0.3333, 0.8333, 0.5329], ["C", 0.1667, 1.0, 0.5329], ["C", 0.3333, 0.3333, 0.5329], ["C", 0.5, 0.6667, 0.5329], ["C", 0.5, 0.1667, 0.5329], ["C", 0.6667, 0.5, 0.5329], ["C", 0.8333, 0.8333, 0.5329], ["C", 0.6667, 1.0, 0.5329], ["C", 0.8333, 0.3333, 0.5329], ["C", 0.0, 0.6667, 0.5329], ["C", 0.0, 0.1667, 0.5329], ["Si", 0.1667, 0.5, 0.4913], ["Si", 0.3333, 0.8333, 0.4913], ["Si", 0.1667, 1.0, 0.4913], ["Si", 0.3333, 0.3333, 0.4913], ["Si", 0.5, 0.6667, 0.4913], ["Si", 0.5, 0.1667, 0.4913], ["Si", 0.6667, 0.5, 0.4913], ["Si", 0.8333, 0.8333, 0.4913], ["Si", 0.6667, 1.0, 0.4913], ["Si", 0.8333, 0.3333, 0.4913], ["Si", 0.0, 0.6667, 0.4913], ["Si", 0.0, 0.1667, 0.4913], ["C", 0.1667, 0.6667, 0.4775], ["C", 0.3333, 0.0, 0.4775], ["C", 0.1667, 0.1667, 0.4775], ["C", 0.3333, 0.5, 0.4775], ["C", 0.5, 0.8333, 0.4775], ["C", 0.5, 0.3333, 0.4775], ["C", 0.6667, 0.6667, 0.4775], ["C", 0.8333, 0.0, 0.4775], ["C", 0.6667, 0.1667, 0.4775], ["C", 0.8333, 0.5, 0.4775], ["C", 0.0, 0.8333, 0.4775], ["C", 0.0, 0.3333, 0.4775], ["Si", 0.1667, 0.6667, 0.436], ["Si", 0.3333, 0.0, 0.436], ["Si", 0.1667, 0.1667, 0.436], ["Si", 0.3333, 0.5, 0.436], ["Si", 0.5, 0.8333, 0.436], ["Si", 0.5, 0.3333, 0.436], ["Si", 0.6667, 0.6667, 0.436], ["Si", 0.8333, 0.0, 0.436], ["Si", 0.6667, 0.1667, 0.436], ["Si", 0.8333, 0.5, 0.436], ["Si", 0.0, 0.8333, 0.436], ["Si", 0.0, 0.3333, 0.436], ["C", 1.0, 0.5, 0.4223], ["C", 0.1667, 0.8333, 0.4223], ["C", 0.0, 0.0, 0.4223], ["C", 0.1667, 0.3333, 0.4223], ["C", 0.3333, 0.6667, 0.4223], ["C", 0.3333, 0.1667, 0.4223], ["C", 0.5, 0.5, 0.4223], ["C", 0.6667, 0.8333, 0.4223], ["C", 0.5, 1.0, 0.4223], ["C", 0.6667, 0.3333, 0.4223], ["C", 0.8333, 0.6667, 0.4223], ["C", 0.8333, 0.1667, 0.4223], ["Si", 1.0, 0.5, 0.3807], ["Si", 0.1667, 0.8333, 0.3807], ["Si", 0.0, 0.0, 0.3807], ["Si", 0.1667, 0.3333, 0.3807], ["Si", 0.3333, 0.6667, 0.3807], ["Si", 0.3333, 0.1667, 0.3807], ["Si", 0.5, 0.5, 0.3807], ["Si", 0.6667, 0.8333, 0.3807], ["Si", 0.5, 1.0, 0.3807], ["Si", 0.6667, 0.3333, 0.3807], ["Si", 0.8333, 0.6667, 0.3807], ["Si", 0.8333, 0.1667, 0.3807], ["C", 0.1667, 0.6667, 0.3669], ["C", 0.3333, 0.0, 0.3669], ["C", 0.1667, 0.1667, 0.3669], ["C", 0.3333, 0.5, 0.3669], ["C", 0.5, 0.8333, 0.3669], ["C", 0.5, 0.3333, 0.3669], ["C", 0.6667, 0.6667, 0.3669], ["C", 0.8333, 0.0, 0.3669], ["C", 0.6667, 0.1667, 0.3669], ["C", 0.8333, 0.5, 0.3669], ["C", 0.0, 0.8333, 0.3669], ["C", 0.0, 0.3333, 0.3669], ["H", 0.1667, 0.6667, 0.3434], ["H", 0.3333, 0.0, 0.3434], ["H", 0.1667, 0.1667, 0.3434], ["H", 0.3333, 0.5, 0.3434], ["H", 0.5, 0.8333, 0.3434], ["H", 0.5, 0.3333, 0.3434], ["H", 0.6667, 0.6667, 0.3434], ["H", 0.8333, 0.0, 0.3434], ["H", 0.6667, 0.1667, 0.3434], ["H", 0.8333, 0.5, 0.3434], ["H", 0.0, 0.8333, 0.3434], ["H", 0.0, 0.3333, 0.3434], ["Si", 0.0031, 0.5019, 0.0006], ["Si", 0.1706, 0.8376, 0.0002], ["Si", 0.0016, 0.0071, 0.9991], ["Si", 0.1744, 0.3429, 0.9981], ["Si", 0.3343, 0.6726, 0.999], ["Si", 0.3327, 0.1694, 0.0017], ["Si", 0.5041, 0.5054, 0.0005], ["Si", 0.6656, 0.8373, 0.9994], ["Si", 0.5006, 0.0047, 0.9995], ["Si", 0.67, 0.3401, 0.9993], ["Si", 0.8328, 0.6688, 0.0014], ["Si", 0.84, 0.1736, 0.9982], ["C", 0.1678, 0.6712, 0.0139], ["C", 0.3343, 0.0029, 0.0148], ["C", 0.1676, 0.172, 0.0135], ["C", 0.3385, 0.5067, 0.0131], ["C", 0.5002, 0.8388, 0.0133], ["C", 0.5022, 0.3368, 0.0135], ["C", 0.6681, 0.6703, 0.0146], ["C", 0.8347, 0.0045, 0.0133], ["C", 0.6699, 0.1722, 0.0117], ["C", 0.8347, 0.503, 0.0141], ["C", 0.0018, 0.8374, 0.0122], ["C", 0.0052, 0.3369, 0.0138], ["Si", 0.1671, 0.6676, 0.0553], ["Si", 0.3334, 0.9998, 0.0558], ["Si", 0.1661, 0.1677, 0.0551], ["Si", 0.3341, 0.5011, 0.0549], ["Si", 0.4999, 0.8343, 0.0549], ["Si", 0.5006, 0.334, 0.0554], ["Si", 0.6666, 0.6673, 0.0557], ["Si", 0.8337, 0.0012, 0.0548], ["Si", 0.6675, 0.1677, 0.0546], ["Si", 0.8332, 0.5001, 0.0555], ["Si", 0.0003, 0.8341, 0.055], ["Si", 0.0011, 0.3334, 0.055], ["C", 0.1667, 0.5, 0.069], ["C", 0.3333, 0.8333, 0.069], ["C", 0.1667, 1.0, 0.069], ["C", 0.3333, 0.3333, 0.069], ["C", 0.5, 0.6667, 0.069], ["C", 0.5, 0.1667, 0.069], ["C", 0.6667, 0.5, 0.069], ["C", 0.8333, 0.8333, 0.069], ["C", 0.6667, 1.0, 0.069], ["C", 0.8333, 0.3333, 0.069], ["C", 0.0, 0.6667, 0.069], ["C", 0.0, 0.1667, 0.069], ["Si", 0.1667, 0.5, 0.1106], ["Si", 0.3333, 0.8333, 0.1106], ["Si", 0.1667, 1.0, 0.1106], ["Si", 0.3333, 0.3333, 0.1106], ["Si", 0.5, 0.6667, 0.1106], ["Si", 0.5, 0.1667, 0.1106], ["Si", 0.6667, 0.5, 0.1106], ["Si", 0.8333, 0.8333, 0.1106], ["Si", 0.6667, 1.0, 0.1106], ["Si", 0.8333, 0.3333, 0.1106], ["Si", 0.0, 0.6667, 0.1106], ["Si", 0.0, 0.1667, 0.1106], ["C", 0.1667, 0.6667, 0.1245], ["C", 0.3333, 0.0, 0.1245], ["C", 0.1667, 0.1667, 0.1245], ["C", 0.3333, 0.5, 0.1245], ["C", 0.5, 0.8333, 0.1245], ["C", 0.5, 0.3333, 0.1245], ["C", 0.6667, 0.6667, 0.1245], ["C", 0.8333, 0.0, 0.1245], ["C", 0.6667, 0.1667, 0.1245], ["C", 0.8333, 0.5, 0.1245], ["C", 0.0, 0.8333, 0.1245], ["C", 0.0, 0.3333, 0.1245], ["Si", 0.1667, 0.6667, 0.1659], ["Si", 0.3333, 0.0, 0.1659], ["Si", 0.1667, 0.1667, 0.1659], ["Si", 0.3333, 0.5, 0.1659], ["Si", 0.5, 0.8333, 0.1659], ["Si", 0.5, 0.3333, 0.1659], ["Si", 0.6667, 0.6667, 0.1659], ["Si", 0.8333, 0.0, 0.1659], ["Si", 0.6667, 0.1667, 0.1659], ["Si", 0.8333, 0.5, 0.1659], ["Si", 0.0, 0.8333, 0.1659], ["Si", 0.0, 0.3333, 0.1659], ["C", 1.0, 0.5, 0.1796], ["C", 0.1667, 0.8333, 0.1796], ["C", 0.0, 0.0, 0.1796], ["C", 0.1667, 0.3333, 0.1796], ["C", 0.3333, 0.6667, 0.1796], ["C", 0.3333, 0.1667, 0.1796], ["C", 0.5, 0.5, 0.1796], ["C", 0.6667, 0.8333, 0.1796], ["C", 0.5, 1.0, 0.1796], ["C", 0.6667, 0.3333, 0.1796], ["C", 0.8333, 0.6667, 0.1796], ["C", 0.8333, 0.1667, 0.1796], ["Si", 1.0, 0.5, 0.2212], ["Si", 0.1667, 0.8333, 0.2212], ["Si", 0.0, 0.0, 0.2212], ["Si", 0.1667, 0.3333, 0.2212], ["Si", 0.3333, 0.6667, 0.2212], ["Si", 0.3333, 0.1667, 0.2212], ["Si", 0.5, 0.5, 0.2212], ["Si", 0.6667, 0.8333, 0.2212], ["Si", 0.5, 1.0, 0.2212], ["Si", 0.6667, 0.3333, 0.2212], ["Si", 0.8333, 0.6667, 0.2212], ["Si", 0.8333, 0.1667, 0.2212], ["C", 0.1667, 0.6667, 0.2351], ["C", 0.3333, 0.0, 0.2351], ["C", 0.1667, 0.1667, 0.2351], ["C", 0.3333, 0.5, 0.2351], ["C", 0.5, 0.8333, 0.2351], ["C", 0.5, 0.3333, 0.2351], ["C", 0.6667, 0.6667, 0.2351], ["C", 0.8333, 0.0, 0.2351], ["C", 0.6667, 0.1667, 0.2351], ["C", 0.8333, 0.5, 0.2351], ["C", 0.0, 0.8333, 0.2351], ["C", 0.0, 0.3333, 0.2351], ["H", 0.1667, 0.6667, 0.2586], ["H", 0.3333, 0.0, 0.2586], ["H", 0.1667, 0.1667, 0.2586], ["H", 0.3333, 0.5, 0.2586], ["H", 0.5, 0.8333, 0.2586], ["H", 0.5, 0.3333, 0.2586], ["H", 0.6667, 0.6667, 0.2586], ["H", 0.8333, 0.0, 0.2586], ["H", 0.6667, 0.1667, 0.2586], ["H", 0.8333, 0.5, 0.2586], ["H", 0.0, 0.8333, 0.2586], ["H", 0.0, 0.3333, 0.2586], ["O", 0.0794, 0.8353, 0.7738], ["O", 0.4728, 0.3222, 0.7134], ["O", 0.33, 0.043, 0.9172], ["O", 0.3062, 0.3847, 0.6886], ["O", 0.9015, 0.0638, 0.7346], ["O", 0.1726, 0.6396, 0.7522], ["O", 0.6043, 0.4248, 0.8349], ["O", 0.8557, 0.1891, 0.9625], ["O", 0.197, 0.3939, 0.8717], ["Si", 0.4628, 0.8684, 0.8521], ["Mg", 0.3664, 0.5603, 0.9357], ["O", 0.0343, 0.007, 0.6366], ["Si", 0.1663, 0.0883, 0.8449], ["O", 0.3601, 0.6933, 0.8551], ["O", 0.7691, 0.1959, 0.7399], ["Mg", 0.8268, 0.847, 0.9463], ["O", 0.3274, 0.1511, 0.9658], ["Si", 0.9571, 0.5693, 0.8796], ["Si", 0.9768, 0.2408, 0.6592], ["O", 0.479, 0.0142, 0.9634], ["O", 0.3136, 0.6662, 0.6393], ["O", 0.6057, 0.0244, 0.7905], ["Mg", 0.2435, 0.7536, 0.6702], ["Si", 0.5061, 0.8797, 0.7695], ["Mg", 0.4969, 0.5143, 0.7098], ["O", 0.1184, 0.6992, 0.8084], ["O", 0.7002, 0.3348, 0.6362], ["O", 0.5531, 0.5609, 0.7499], ["O", 0.0807, 0.5495, 0.8613], ["Si", 0.0948, 0.5152, 0.7271], ["O", 0.6333, 0.1959, 0.8314], ["Mg", 0.0253, 0.1867, 0.9434], ["O", 0.5486, 0.2379, 0.882], ["O", 0.1837, 0.1871, 0.7318], ["Si", 0.6492, 0.3241, 0.8538], ["O", 0.7926, 0.8181, 0.9058], ["O", 0.1888, 0.3502, 0.9624], ["O", 0.9075, 0.3301, 0.6741], ["Si", 0.2027, 0.2165, 0.6968], ["O", 0.9861, 0.7273, 0.8734], ["O", 0.9984, 0.0091, 0.9628], ["O", 0.1293, 0.3438, 0.6382], ["Si", 0.5533, 0.0232, 0.6776], ["O", 0.3557, 0.8865, 0.7682], ["O", 0.241, 0.602, 0.9089], ["Si", 0.1877, 0.7631, 0.7742], ["O", 0.9338, 0.2411, 0.846], ["O", 0.512, 0.5287, 0.6364], ["O", 0.1749, 0.4532, 0.8113], ["Si", 0.489, 0.5848, 0.7793], ["O", 0.7013, 0.0263, 0.6909], ["Mg", 0.4696, 0.3177, 0.7598], ["O", 0.9524, 0.5288, 0.9133], ["O", 0.3202, 0.6691, 0.9639], ["Si", 0.8156, 0.3531, 0.7541], ["O", 0.0604, 0.9298, 0.8285], ["Si", 0.2329, 0.5645, 0.8748], ["Si", 0.0229, 0.7858, 0.8083], ["Mg", 0.266, 0.5069, 0.6661], ["O", 0.002, 0.5015, 0.9655], ["O", 0.0511, 0.0945, 0.8688], ["O", 0.2903, 0.0772, 0.8622], ["O", 0.596, 0.6305, 0.8073], ["Si", 0.0519, 0.2032, 0.7461], ["O", 0.4504, 0.7144, 0.7793], ["Si", 0.6563, 0.6607, 0.8964], ["O", 0.9729, 0.5287, 0.6385], ["O", 0.6615, 0.8282, 0.9646], ["O", 0.4054, 0.8962, 0.6892], ["O", 0.0692, 0.2056, 0.7812], ["Si", 0.6911, 0.5984, 0.8294], ["O", 0.3242, 0.1604, 0.6354], ["Si", 0.6707, 0.5114, 0.9493], ["O", 0.6721, 0.8167, 0.6364], ["Si", 0.6577, 0.6701, 0.6519], ["O", 0.8606, 0.3749, 0.7875], ["O", 0.5841, 0.1799, 0.6896], ["O", 0.6285, 0.9201, 0.8462], ["O", 0.8156, 0.434, 0.8621], ["O", 0.8122, 0.6587, 0.9641], ["Mg", 0.144, 0.6476, 0.9394], ["O", 0.6072, 0.9096, 0.7412], ["Mg", 0.8892, 0.3508, 0.9354], ["O", 0.2276, 0.2269, 0.8246], ["Mg", 0.0022, 0.4519, 0.8208], ["O", 0.4421, 0.9487, 0.8811], ["O", 0.6787, 0.3705, 0.962], ["Si", 0.4051, 0.0756, 0.8853], ["O", 0.9288, 0.4749, 0.731], ["Si", 0.831, 0.4166, 0.6601], ["O", 0.8536, 0.6711, 0.8146], ["O", 0.7979, 0.6613, 0.6372], ["Mg", 0.9167, 0.8587, 0.8718], ["Si", 0.7455, 0.0477, 0.7258], ["O", 0.2069, 0.0725, 0.6843], ["O", 0.4963, 0.617, 0.9027], ["Si", 0.0335, 0.2491, 0.8736], ["Si", 0.5025, 0.0843, 0.8072], ["O", 0.6806, 0.5355, 0.9145], ["O", 0.8551, 0.1443, 0.6352], ["O", 0.1693, 0.5764, 0.6952], ["O", 0.7084, 0.6756, 0.8611], ["O", 0.4488, 0.1716, 0.7887], ["Si", 0.3355, 0.0159, 0.9516], ["O", 0.5228, 0.5044, 0.9633], ["O", 0.0925, 0.3655, 0.7353], ["O", 0.7523, 0.4522, 0.6867], ["O", 0.1795, 0.8699, 0.6405], ["O", 0.9708, 0.2391, 0.9064], ["Si", 0.6207, 0.3241, 0.7075], ["Si", 0.184, 0.025, 0.6508], ["O", 0.3996, 0.9382, 0.8266], ["O", 0.6687, 0.3554, 0.7432], ["O", 0.5373, 0.0187, 0.6404], ["O", 0.0413, 0.181, 0.6833], ["Si", 0.2024, 0.3297, 0.8015], ["Mg", 0.7557, 0.0995, 0.828], ["O", 0.3575, 0.4108, 0.783], ["O", 0.6309, 0.6629, 0.6854], ["O", 0.1934, 0.8563, 0.9624]]}, "structure_after_r2scan": {"lattice_angstrom": [[9.228, 5.328, 0.0], [-9.228, 5.328, 0.0], [0.0, 0.0, 45.527]], "sites_fractional": [["Si", 0.9941, 0.5044, 0.6028], ["Si", 0.1686, 0.8344, 0.6021], ["Si", 0.0022, 0.997, 0.601], ["Si", 0.1605, 0.3334, 0.6014], ["Si", 0.3314, 0.6651, 0.6035], ["Si", 0.3348, 0.1666, 0.6001], ["Si", 0.4985, 0.5002, 0.6006], ["Si", 0.6658, 0.8287, 0.6012], ["Si", 0.5086, 0.9999, 0.6046], ["Si", 0.6727, 0.3307, 0.6015], ["Si", 0.8253, 0.6629, 0.6017], ["Si", 0.8365, 0.1604, 0.6007], ["C", 0.1654, 0.6667, 0.5895], ["C", 0.3377, 0.999, 0.5888], ["C", 0.166, 0.1685, 0.5877], ["C", 0.3297, 0.4977, 0.5886], ["C", 0.4991, 0.8312, 0.5892], ["C", 0.5033, 0.3331, 0.5891], ["C", 0.6638, 0.6642, 0.5863], ["C", 0.8339, 0.9941, 0.5875], ["C", 0.6693, 0.1631, 0.5882], ["C", 0.8311, 0.5008, 0.5875], ["C", 0.9988, 0.8286, 0.5886], ["C", 0.9966, 0.3361, 0.5883], ["Si", 0.1662, 0.6668, 0.5472], ["Si", 0.3347, 0.9992, 0.547], ["Si", 0.1662, 0.1673, 0.5464], ["Si", 0.3325, 0.4997, 0.5468], ["Si", 0.4995, 0.833, 0.5473], ["Si", 0.501, 0.3335, 0.5468], ["Si", 0.6663, 0.6663, 0.5459], ["Si", 0.8332, 0.9984, 0.5463], ["Si", 0.6668, 0.1654, 0.5468], ["Si", 0.833, 0.5003, 0.5464], ["Si", 0.9993, 0.8318, 0.5468], ["Si", 0.9991, 0.3343, 0.5467], ["C", 0.1667, 0.5, 0.5329], ["C", 0.3333, 0.8333, 0.5329], ["C", 0.1667, 1.0, 0.5329], ["C", 0.3333, 0.3333, 0.5329], ["C", 0.5, 0.6667, 0.5329], ["C", 0.5, 0.1667, 0.5329], ["C", 0.6667, 0.5, 0.5329], ["C", 0.8333, 0.8333, 0.5329], ["C", 0.6667, 1.0, 0.5329], ["C", 0.8333, 0.3333, 0.5329], ["C", 0.0, 0.6667, 0.5329], ["C", 0.0, 0.1667, 0.5329], ["Si", 0.1667, 0.5, 0.4913], ["Si", 0.3333, 0.8333, 0.4913], ["Si", 0.1667, 1.0, 0.4913], ["Si", 0.3333, 0.3333, 0.4913], ["Si", 0.5, 0.6667, 0.4913], ["Si", 0.5, 0.1667, 0.4913], ["Si", 0.6667, 0.5, 0.4913], ["Si", 0.8333, 0.8333, 0.4913], ["Si", 0.6667, 1.0, 0.4913], ["Si", 0.8333, 0.3333, 0.4913], ["Si", 0.0, 0.6667, 0.4913], ["Si", 0.0, 0.1667, 0.4913], ["C", 0.1667, 0.6667, 0.4775], ["C", 0.3333, 0.0, 0.4775], ["C", 0.1667, 0.1667, 0.4775], ["C", 0.3333, 0.5, 0.4775], ["C", 0.5, 0.8333, 0.4775], ["C", 0.5, 0.3333, 0.4775], ["C", 0.6667, 0.6667, 0.4775], ["C", 0.8333, 0.0, 0.4775], ["C", 0.6667, 0.1667, 0.4775], ["C", 0.8333, 0.5, 0.4775], ["C", 0.0, 0.8333, 0.4775], ["C", 0.0, 0.3333, 0.4775], ["Si", 0.1667, 0.6667, 0.436], ["Si", 0.3333, 0.0, 0.436], ["Si", 0.1667, 0.1667, 0.436], ["Si", 0.3333, 0.5, 0.436], ["Si", 0.5, 0.8333, 0.436], ["Si", 0.5, 0.3333, 0.436], ["Si", 0.6667, 0.6667, 0.436], ["Si", 0.8333, 0.0, 0.436], ["Si", 0.6667, 0.1667, 0.436], ["Si", 0.8333, 0.5, 0.436], ["Si", 0.0, 0.8333, 0.436], ["Si", 0.0, 0.3333, 0.436], ["C", 1.0, 0.5, 0.4223], ["C", 0.1667, 0.8333, 0.4223], ["C", 0.0, 0.0, 0.4223], ["C", 0.1667, 0.3333, 0.4223], ["C", 0.3333, 0.6667, 0.4223], ["C", 0.3333, 0.1667, 0.4223], ["C", 0.5, 0.5, 0.4223], ["C", 0.6667, 0.8333, 0.4223], ["C", 0.5, 1.0, 0.4223], ["C", 0.6667, 0.3333, 0.4223], ["C", 0.8333, 0.6667, 0.4223], ["C", 0.8333, 0.1667, 0.4223], ["Si", 1.0, 0.5, 0.3807], ["Si", 0.1667, 0.8333, 0.3807], ["Si", 0.0, 0.0, 0.3807], ["Si", 0.1667, 0.3333, 0.3807], ["Si", 0.3333, 0.6667, 0.3807], ["Si", 0.3333, 0.1667, 0.3807], ["Si", 0.5, 0.5, 0.3807], ["Si", 0.6667, 0.8333, 0.3807], ["Si", 0.5, 1.0, 0.3807], ["Si", 0.6667, 0.3333, 0.3807], ["Si", 0.8333, 0.6667, 0.3807], ["Si", 0.8333, 0.1667, 0.3807], ["C", 0.1667, 0.6667, 0.3669], ["C", 0.3333, 0.0, 0.3669], ["C", 0.1667, 0.1667, 0.3669], ["C", 0.3333, 0.5, 0.3669], ["C", 0.5, 0.8333, 0.3669], ["C", 0.5, 0.3333, 0.3669], ["C", 0.6667, 0.6667, 0.3669], ["C", 0.8333, 0.0, 0.3669], ["C", 0.6667, 0.1667, 0.3669], ["C", 0.8333, 0.5, 0.3669], ["C", 0.0, 0.8333, 0.3669], ["C", 0.0, 0.3333, 0.3669], ["H", 0.1667, 0.6667, 0.3434], ["H", 0.3333, 0.0, 0.3434], ["H", 0.1667, 0.1667, 0.3434], ["H", 0.3333, 0.5, 0.3434], ["H", 0.5, 0.8333, 0.3434], ["H", 0.5, 0.3333, 0.3434], ["H", 0.6667, 0.6667, 0.3434], ["H", 0.8333, 0.0, 0.3434], ["H", 0.6667, 0.1667, 0.3434], ["H", 0.8333, 0.5, 0.3434], ["H", 0.0, 0.8333, 0.3434], ["H", 0.0, 0.3333, 0.3434], ["Si", 0.0014, 0.5021, 0.0016], ["Si", 0.1695, 0.8354, 0.0003], ["Si", 0.9997, 0.0039, 0.999], ["Si", 0.1724, 0.3394, 0.9985], ["Si", 0.3326, 0.6687, 0.9987], ["Si", 0.3316, 0.1658, 0.0011], ["Si", 0.5025, 0.5025, 0.0013], ["Si", 0.665, 0.8349, 0.9992], ["Si", 0.4995, 0.0016, 0.0002], ["Si", 0.668, 0.3369, 0.0013], ["Si", 0.8313, 0.6669, 0.0016], ["Si", 0.8383, 0.1711, 0.9989], ["C", 0.1679, 0.6697, 0.014], ["C", 0.3336, 0.0011, 0.015], ["C", 0.167, 0.1691, 0.0133], ["C", 0.3371, 0.5039, 0.0133], ["C", 0.4991, 0.8355, 0.0132], ["C", 0.4997, 0.3337, 0.0138], ["C", 0.6668, 0.6684, 0.0147], ["C", 0.8334, 0.0024, 0.0134], ["C", 0.6686, 0.1694, 0.0125], ["C", 0.833, 0.5017, 0.0149], ["C", 0.0006, 0.835, 0.0123], ["C", 0.0038, 0.3359, 0.014], ["Si", 0.1674, 0.6675, 0.0553], ["Si", 0.3331, 0.9995, 0.0557], ["Si", 0.1661, 0.1671, 0.0549], ["Si", 0.3339, 0.5007, 0.055], ["Si", 0.4996, 0.8335, 0.0548], ["Si", 0.4997, 0.3332, 0.0555], ["Si", 0.6664, 0.6671, 0.0556], ["Si", 0.8334, 0.0008, 0.0547], ["Si", 0.6672, 0.167, 0.0549], ["Si", 0.8331, 0.5001, 0.0559], ["Si", 1.0, 0.8336, 0.0549], ["Si", 0.001, 0.3332, 0.055], ["C", 0.1667, 0.5, 0.069], ["C", 0.3333, 0.8333, 0.069], ["C", 0.1667, 1.0, 0.069], ["C", 0.3333, 0.3333, 0.069], ["C", 0.5, 0.6667, 0.069], ["C", 0.5, 0.1667, 0.069], ["C", 0.6667, 0.5, 0.069], ["C", 0.8333, 0.8333, 0.069], ["C", 0.6667, 1.0, 0.069], ["C", 0.8333, 0.3333, 0.069], ["C", 0.0, 0.6667, 0.069], ["C", 0.0, 0.1667, 0.069], ["Si", 0.1667, 0.5, 0.1106], ["Si", 0.3333, 0.8333, 0.1106], ["Si", 0.1667, 1.0, 0.1106], ["Si", 0.3333, 0.3333, 0.1106], ["Si", 0.5, 0.6667, 0.1106], ["Si", 0.5, 0.1667, 0.1106], ["Si", 0.6667, 0.5, 0.1106], ["Si", 0.8333, 0.8333, 0.1106], ["Si", 0.6667, 1.0, 0.1106], ["Si", 0.8333, 0.3333, 0.1106], ["Si", 0.0, 0.6667, 0.1106], ["Si", 0.0, 0.1667, 0.1106], ["C", 0.1667, 0.6667, 0.1245], ["C", 0.3333, 0.0, 0.1245], ["C", 0.1667, 0.1667, 0.1245], ["C", 0.3333, 0.5, 0.1245], ["C", 0.5, 0.8333, 0.1245], ["C", 0.5, 0.3333, 0.1245], ["C", 0.6667, 0.6667, 0.1245], ["C", 0.8333, 0.0, 0.1245], ["C", 0.6667, 0.1667, 0.1245], ["C", 0.8333, 0.5, 0.1245], ["C", 0.0, 0.8333, 0.1245], ["C", 0.0, 0.3333, 0.1245], ["Si", 0.1667, 0.6667, 0.1659], ["Si", 0.3333, 0.0, 0.1659], ["Si", 0.1667, 0.1667, 0.1659], ["Si", 0.3333, 0.5, 0.1659], ["Si", 0.5, 0.8333, 0.1659], ["Si", 0.5, 0.3333, 0.1659], ["Si", 0.6667, 0.6667, 0.1659], ["Si", 0.8333, 0.0, 0.1659], ["Si", 0.6667, 0.1667, 0.1659], ["Si", 0.8333, 0.5, 0.1659], ["Si", 0.0, 0.8333, 0.1659], ["Si", 0.0, 0.3333, 0.1659], ["C", 1.0, 0.5, 0.1796], ["C", 0.1667, 0.8333, 0.1796], ["C", 0.0, 0.0, 0.1796], ["C", 0.1667, 0.3333, 0.1796], ["C", 0.3333, 0.6667, 0.1796], ["C", 0.3333, 0.1667, 0.1796], ["C", 0.5, 0.5, 0.1796], ["C", 0.6667, 0.8333, 0.1796], ["C", 0.5, 1.0, 0.1796], ["C", 0.6667, 0.3333, 0.1796], ["C", 0.8333, 0.6667, 0.1796], ["C", 0.8333, 0.1667, 0.1796], ["Si", 1.0, 0.5, 0.2212], ["Si", 0.1667, 0.8333, 0.2212], ["Si", 0.0, 0.0, 0.2212], ["Si", 0.1667, 0.3333, 0.2212], ["Si", 0.3333, 0.6667, 0.2212], ["Si", 0.3333, 0.1667, 0.2212], ["Si", 0.5, 0.5, 0.2212], ["Si", 0.6667, 0.8333, 0.2212], ["Si", 0.5, 1.0, 0.2212], ["Si", 0.6667, 0.3333, 0.2212], ["Si", 0.8333, 0.6667, 0.2212], ["Si", 0.8333, 0.1667, 0.2212], ["C", 0.1667, 0.6667, 0.2351], ["C", 0.3333, 0.0, 0.2351], ["C", 0.1667, 0.1667, 0.2351], ["C", 0.3333, 0.5, 0.2351], ["C", 0.5, 0.8333, 0.2351], ["C", 0.5, 0.3333, 0.2351], ["C", 0.6667, 0.6667, 0.2351], ["C", 0.8333, 0.0, 0.2351], ["C", 0.6667, 0.1667, 0.2351], ["C", 0.8333, 0.5, 0.2351], ["C", 0.0, 0.8333, 0.2351], ["C", 0.0, 0.3333, 0.2351], ["H", 0.1667, 0.6667, 0.2586], ["H", 0.3333, 0.0, 0.2586], ["H", 0.1667, 0.1667, 0.2586], ["H", 0.3333, 0.5, 0.2586], ["H", 0.5, 0.8333, 0.2586], ["H", 0.5, 0.3333, 0.2586], ["H", 0.6667, 0.6667, 0.2586], ["H", 0.8333, 0.0, 0.2586], ["H", 0.6667, 0.1667, 0.2586], ["H", 0.8333, 0.5, 0.2586], ["H", 0.0, 0.8333, 0.2586], ["H", 0.0, 0.3333, 0.2586], ["O", 0.0798, 0.782, 0.7724], ["O", 0.4786, 0.2919, 0.7143], ["O", 0.3346, 0.02, 0.9167], ["O", 0.3172, 0.3636, 0.6888], ["O", 0.9027, 0.0243, 0.7329], ["O", 0.1828, 0.5953, 0.7518], ["O", 0.6068, 0.378, 0.8346], ["O", 0.8511, 0.1873, 0.9631], ["O", 0.201, 0.3429, 0.871], ["Si", 0.4623, 0.8208, 0.8535], ["Mg", 0.38, 0.5496, 0.9368], ["O", 0.0333, 0.9972, 0.6366], ["Si", 0.1742, 0.0397, 0.8418], ["O", 0.3603, 0.6457, 0.8557], ["O", 0.7737, 0.1586, 0.7395], ["Mg", 0.8256, 0.8526, 0.9436], ["O", 0.3313, 0.1464, 0.9651], ["Si", 0.9598, 0.5185, 0.8786], ["Si", 0.9881, 0.2375, 0.659], ["O", 0.4807, 0.0096, 0.9641], ["O", 0.3164, 0.6553, 0.6389], ["O", 0.6116, 0.9741, 0.791], ["Mg", 0.2415, 0.7283, 0.6705], ["Si", 0.5115, 0.8355, 0.7688], ["Mg", 0.5077, 0.4872, 0.7107], ["O", 0.1245, 0.6524, 0.8078], ["O", 0.7019, 0.3277, 0.6366], ["O", 0.5727, 0.5282, 0.7504], ["O", 0.0815, 0.496, 0.8607], ["Si", 0.1013, 0.4791, 0.7257], ["O", 0.6405, 0.1495, 0.8308], ["Mg", 0.0222, 0.1863, 0.9433], ["O", 0.5548, 0.1919, 0.8812], ["O", 0.1871, 0.1565, 0.7308], ["Si", 0.6535, 0.2769, 0.8528], ["O", 0.8064, 0.7873, 0.9046], ["O", 0.1854, 0.3463, 0.9629], ["O", 0.9124, 0.3203, 0.6741], ["Si", 0.2063, 0.1966, 0.6962], ["O", 0.9924, 0.6784, 0.8734], ["O", 0.9941, 0.0067, 0.9631], ["O", 0.1394, 0.3393, 0.6382], ["Si", 0.5565, 0.0012, 0.6767], ["O", 0.361, 0.8424, 0.7686], ["O", 0.239, 0.549, 0.9085], ["Si", 0.1929, 0.7161, 0.7738], ["O", 0.9414, 0.1923, 0.8439], ["O", 0.5036, 0.5225, 0.6366], ["O", 0.1865, 0.4085, 0.8114], ["Si", 0.4981, 0.5431, 0.779], ["O", 0.7004, 0.9951, 0.6898], ["Mg", 0.4765, 0.2726, 0.7599], ["O", 0.9519, 0.4757, 0.9123], ["O", 0.318, 0.6572, 0.9634], ["Si", 0.8247, 0.3183, 0.7532], ["O", 0.0686, 0.8791, 0.8267], ["Si", 0.2331, 0.5116, 0.8742], ["Si", 0.0249, 0.7337, 0.8068], ["Mg", 0.3029, 0.499, 0.664], ["O", 0.9927, 0.5038, 0.9666], ["O", 0.0573, 0.0434, 0.865], ["O", 0.2968, 0.033, 0.8605], ["O", 0.5959, 0.5846, 0.8084], ["Si", 0.0516, 0.1645, 0.745], ["O", 0.458, 0.6713, 0.7785], ["Si", 0.6656, 0.6333, 0.8958], ["O", 0.9742, 0.5217, 0.6391], ["O", 0.6617, 0.8243, 0.9644], ["O", 0.4065, 0.8773, 0.6883], ["O", 0.0712, 0.1647, 0.78], ["Si", 0.6943, 0.5519, 0.8294], ["O", 0.3209, 0.1507, 0.6357], ["Si", 0.6684, 0.5044, 0.9504], ["O", 0.6679, 0.8093, 0.6368], ["Si", 0.6531, 0.6624, 0.652], ["O", 0.8712, 0.3386, 0.7864], ["O", 0.5994, 0.1609, 0.689], ["O", 0.6288, 0.8726, 0.849], ["O", 0.8188, 0.387, 0.861], ["O", 0.8073, 0.6525, 0.9644], ["Mg", 0.1406, 0.5999, 0.9375], ["O", 0.6103, 0.8719, 0.7399], ["Mg", 0.8438, 0.3451, 0.9429], ["O", 0.2367, 0.1777, 0.8213], ["Mg", 0.0064, 0.3941, 0.8202], ["O", 0.4337, 0.8982, 0.8824], ["O", 0.6777, 0.3637, 0.9636], ["Si", 0.4071, 0.0332, 0.8849], ["O", 0.9361, 0.4422, 0.73], ["Si", 0.8337, 0.405, 0.6602], ["O", 0.8559, 0.6228, 0.8143], ["O", 0.7922, 0.6524, 0.6376], ["Mg", 0.9314, 0.8164, 0.8713], ["Si", 0.747, 0.0112, 0.7244], ["O", 0.2046, 0.0497, 0.6839], ["O", 0.5117, 0.6043, 0.9039], ["Si", 0.0384, 0.1941, 0.8717], ["Si", 0.5092, 0.0362, 0.807], ["O", 0.6817, 0.5067, 0.9155], ["O", 0.8642, 0.1412, 0.6353], ["O", 0.1814, 0.5472, 0.6945], ["O", 0.7141, 0.6309, 0.861], ["O", 0.4569, 0.1244, 0.7883], ["Si", 0.336, 0.0071, 0.9516], ["O", 0.5205, 0.4974, 0.9638], ["O", 0.091, 0.3267, 0.7347], ["O", 0.7547, 0.4365, 0.6876], ["O", 0.1782, 0.8574, 0.6398], ["O", 0.9698, 0.1656, 0.9035], ["Si", 0.6288, 0.2998, 0.7077], ["Si", 0.1817, 0.0104, 0.6501], ["O", 0.406, 0.8933, 0.8272], ["O", 0.6773, 0.3216, 0.7432], ["O", 0.5403, 0.0071, 0.6399], ["O", 0.0479, 0.1711, 0.6828], ["Si", 0.2101, 0.2851, 0.7997], ["Mg", 0.7572, 0.0453, 0.8291], ["O", 0.3656, 0.3679, 0.7811], ["O", 0.6185, 0.6461, 0.6854], ["O", 0.1937, 0.8549, 0.9635]]}, "definitions": "The barrier for holes is the channel's valence edge less the insulator's, and that for electrons is the insulator's conduction edge less the channel's. By our own rule, the glass's valence edge passes over one filled level for every 20 anions, which in oxides usually puts it 0.2 to 0.7 eV under the highest, and with nitrogen can put it further. Its conduction edge passes over up to as many empty levels that are spread over fewer than ten atoms.", "run_times": ["r²SCAN and HSE06 on the channel's crystal (8 atoms): 8 s on 16 vCPUs (Intel Xeon).", "melt, quench and vibrations of the glass with PET-MAD, 6 runs (119 atoms): 2,478 to 2,575 s each on 4 vCPUs (AMD EPYC).", "r²SCAN relaxation of the glass in the DFT code, 6 runs (119 atoms): 84 to 289 s each on 16 vCPUs (AMD EPYC).", "levels of the glass in the DFT code, once with HSE06 and twice with dielectric-dependent PBE0, 6 runs (119 atoms): 257 to 471 s each on 16 vCPUs (AMD EPYC, Intel Xeon).", "melt and quench of the insulator on the channel with PET-MAD, 10 runs (288 atoms): 910 to 1,775 s each on 16 vCPUs (AMD EPYC, Intel Xeon).", "r²SCAN relaxation of the stack in the DFT code, 10 runs (384 atoms): 166 to 439 s each on 16 vCPUs (AMD EPYC, Intel Xeon)."]}